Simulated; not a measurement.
{"formula": "LaRhCuGa2", "space_group": "P4/nmm", "property": "plasma frequency and Fermi velocity", "method": {"name": "r²SCAN", "program": "The DFT code and BoltzTraP2 26.3.1", "known_error": "In our tests on 28 metals, its plasma frequencies missed the measured ones by 13% in the median and were mostly too high, most of all in the magnets Fe and FeSn, at 1.7 and 2.6 times the measured."}, "notes": ["BoltzTraP2 interpolated the bands from 4609 irreducible k-points. The sums over the Fermi surface are at 300 K, without spin–orbit coupling. The plasma frequency is Drude's, unscreened. All electrons are taken to have one mean free path λ, which isn't calculated. Correlations that make electrons heavier are left out."], "caution": "The crystal's structure or ground state is in some doubt; see the notes after the results.", "values": {"plasma_frequency_eV": 4.59, "rms_fermi_velocity_1e5_m_per_s": 4.53, "resistivity_times_mean_free_path_1e-16_ohm_m2": 11.4, "lowest_plasma_frequency_eV": 3.12, "highest_plasma_frequency_eV": 5.17, "resistivity_times_mean_free_path_along_best_axis_1e-16_ohm_m2": 8.94, "resistivity_times_mean_free_path_along_worst_axis_1e-16_ohm_m2": 24.7}, "structure": {"origin_choice": 2, "cell": {"a": 4.297, "c": 10.111}, "sites": [["La", "2c", 0.25, 0.25, 0.2473], ["Rh", "2c", 0.25, 0.25, 0.6319], ["Cu", "2a", 0.75, 0.25, 0], ["Ga", "2b", 0.75, 0.25, 0.5], ["Ga", "2c", 0.25, 0.25, 0.8805]], "relaxed_in": "r²SCAN", "starting_structure": "a calculated one from the Open Quantum Materials Database"}, "ground_state": {"method": "r²SCAN", "program": "dft", "energy_above_hull_meV_per_atom": 43, "magnetic_order": "none"}, "notes_on_the_results": {"notes": ["The plasma frequency is 5.17 eV in the ab plane and 3.12 along c, with a root mean square of 4.59. On their own k-mesh, these sums have 0.73 states per eV and atom at the Fermi level.", "The resistivity times λ is 8.94 × 10⁻¹⁶ Ω m² in the ab plane and 24.7 along c, with a harmonic mean of 11.4.", "The remaining notes are on the crystal's structure and ground state.", "Another structure of this formula, one from OQMD in space group P4/nmm too but with its atoms arranged differently, lies 42 meV per atom below the crystal."]}, "run_times": {"this_property": ["r²SCAN single point with band energies (10 atoms, 256 k-points, bands at 50 k-points): 31 s on 4 vCPUs (Intel Xeon).", "r²SCAN single point with band energies, 14 runs (10 atoms, 256 k-points): from 8 s (bands at 276 k-points) to 38 s (bands at 884 k-points) on 16 vCPUs, summing to 5.3 min.", "BoltzTraP2, band interpolation and Boltzmann transport, 5 runs (10 atoms, 8 bands): from 4 s (50 irreducible k-points) to 22 s (1,768 irreducible k-points) on 4 vCPUs (Intel Xeon), summing to 43 s.", "BoltzTraP2, band interpolation and Boltzmann transport (10 atoms, 8 bands, 4,609 irreducible k-points): 97 s on 32 vCPUs (Intel Xeon).", "Together these used 2.4 vCPU-hours."]}}